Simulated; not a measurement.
{"formula": "Rb2HfBrCl5", "space_group": "I4mm", "property": "phonon spectrum", "method": {"name": "harmonic phonons by finite displacements in r²SCAN+rVV10", "program": "The DFT code for the forces and phonopy 4.13 for the interpolation, with our own scripts for the force constants and sums", "known_error": "In our tests of r²SCAN on insulators without moments, the highest optical frequency at Γ, without any longitudinal shift, was typically 1.3% from the measured one (91 crystals) and the entropy at 298 K 1.2% (62), with nine in ten within about 6 and 4%, but one soft polar mode was 30% too low."}, "notes": ["The force constants are from frozen waves at 4 distinct wavevectors, on a superlattice that is at least 14 Å across.", "The LO–TO splitting is from Born charges and ε∞ found by perturbation theory with r²SCAN.", "The optical frequencies at Γ are without the shift of the longitudinal modes.", "The sums over the modes are given whether or not the crystal survives to each temperature, and leave out anharmonicity and thermal expansion.", "An instability between the calculated wavevectors could be missed, as could a weak one to a uniform strain.", "The Debye temperature is that of a Debye spectrum with the same mean frequency, and can lie far from the usual one, which rests on the sound waves.", "The dispersion's lines are in the reciprocal axes of the conventional cell, and run from Γ up to the wave that doubles the primitive cell. A point with * is interpolated, which is least sure for the lowest branches, and can make a real mode imaginary. At ζ = 0 the longitudinal modes have their shift for that direction.", "Wavevectors q are in the reciprocal axes of the conventional cell.", "The values leave out spin–orbit coupling.", "The remaining notes are on the crystal's structure and ground state.", "The gap of a halide in r²SCAN+rVV10 is typically 25 to 35% too narrow, by our tests.", "With spin–orbit coupling a gap in r²SCAN+rVV10 is usually too narrow, so it needn't be nearer the real one than the gap without."], "caution": "Some of these results are doubtful; see the notes after them.", "structure": {"cell": {"a": 7.145, "c": 10.189}, "sites": [["Rb", "4b", 0, 0.5, 0], ["Hf", "2a", 0, 0, 0.2483], ["Br", "2a", 0, 0, 0.5051], ["Cl", "2a", 0, 0, 0.0083], ["Cl", "8c", 0.242, 0.242, 0.2512]], "relaxed_in": "r²SCAN+rVV10", "starting_structure": "a calculated one from the Alexandria database"}, "values": {"has_imaginary_modes": null, "highest_frequency_cm-1": 334, "optical_frequencies_at_gamma_cm-1": [15, 23, 23, 53, 56, 56, 56, 69, 69, 92, 92, 100, 134, 134, 139, 159, 159, 166, 189, 271, 282, 293, 293, 330], "highest_longitudinal_frequency_at_gamma_cm-1": 334, "frequencies_at_zone_boundary_cm-1": {"q = (0, 0, 1)": [19, 38, 38, 48, 48, 48, 58, 62, 62, 71, 83, 83, 94, 94, 105, 132, 132, 148, 150, 150, 169, 200, 272, 294, 294, 296, 328], "q = (1/2, 0, 1/2)": [26, 27, 42, 46, 50, 53, 57, 59, 60, 65, 72, 73, 84, 97, 108, 129, 136, 149, 154, 159, 163, 192, 280, 280, 282, 317, 330], "q = (1/2, 1/2, 0)": [29, 39, 40, 45, 47, 58, 58, 60, 62, 73, 76, 79, 94, 96, 103, 136, 137, 142, 153, 156, 161, 191, 280, 294, 296, 298, 325]}, "dispersion_cm-1": {"(ζ, 0, 0)": {"ζ = 0": [0, 0, 0, 15, 23, 23, 53, 56, 56, 59, 69, 77, 92, 93, 100, 134, 139, 148, 159, 163, 166, 189, 271, 282, 293, 324, 330], "ζ = 1/2*": [28, 37, 42, 46, 48, 50, 57, 59, 59, 62, 72, 72, 90, 98, 104, 128, 139, 146, 154, 158, 164, 192, 280, 282, 283, 320, 327], "ζ = 1": [19, 38, 38, 48, 48, 48, 58, 62, 62, 71, 83, 83, 94, 94, 105, 132, 132, 148, 150, 150, 169, 200, 272, 294, 294, 296, 328]}, "(ζ, ζ, 0)": {"ζ = 0": [0, 0, 0, 15, 23, 23, 53, 56, 56, 59, 69, 77, 92, 93, 100, 134, 139, 148, 159, 163, 166, 189, 271, 282, 293, 324, 330], "ζ = 1/4*": [26, 27, 27, 42, 46, 48, 52, 53, 56, 63, 68, 78, 93, 94, 102, 135, 139, 144, 158, 159, 162, 190, 277, 283, 293, 315, 328], "ζ = 1/2": [29, 39, 40, 45, 47, 58, 58, 60, 62, 73, 76, 79, 94, 96, 103, 136, 137, 142, 153, 156, 161, 191, 280, 294, 296, 298, 325]}, "(0, 0, ζ)": {"ζ = 0": [0, 0, 0, 15, 23, 23, 53, 56, 56, 68, 69, 69, 92, 92, 100, 134, 134, 159, 159, 160, 166, 196, 271, 293, 293, 297, 334], "ζ = 1/2*": [17, 26, 26, 42, 43, 43, 51, 58, 58, 68, 72, 72, 94, 94, 102, 133, 133, 155, 155, 155, 168, 199, 272, 293, 293, 295, 332], "ζ = 1": [19, 38, 38, 48, 48, 48, 58, 62, 62, 71, 83, 83, 94, 94, 105, 132, 132, 148, 150, 150, 169, 200, 272, 294, 294, 296, 328]}}, "density_of_states": {"bin_width_cm-1": 20, "percent_of_modes": [1, 9, 20, 15, 8, 4, 7, 11, 4, 4, 0, 0, 0, 3, 8, 3, 4]}, "mean_frequency_cm-1": 129, "mean_frequency_by_element_cm-1": {"Rb": 58, "Hf": 121, "Br": 109, "Cl": 164}, "debye_temperature_of_the_mean_frequency_K": 248, "widest_gap_cm-1": 71, "branch_groups": [{"branches": 15, "range_cm-1": [0, 108], "kinetic_energy_percent": {"Rb": 40, "Cl": 38, "Br": 12, "Hf": 11}}, {"branches": 6, "range_cm-1": [128, 169], "kinetic_energy_percent": {"Cl": 81, "Hf": 12}}, {"branches": 1, "range_cm-1": [189, 200], "kinetic_energy_percent": {"Br": 73, "Hf": 18}}, {"branches": 5, "range_cm-1": [271, 334], "kinetic_energy_percent": {"Cl": 89, "Hf": 11}}], "zero_point_energy_meV_per_atom": 24.1, "vibrational_free_energy_meV_per_atom": {"50 K": 22, "100 K": 15, "200 K": -14, "298 K": -54, "600 K": -221, "1000 K": -501}, "vibrational_entropy_J_per_K_mol_atoms": {"50 K": 9.3, "100 K": 20.0, "200 K": 34.4, "298 K": 43.7, "600 K": 60.7, "1000 K": 73.4}, "isochoric_heat_capacity_J_per_K_mol_atoms": {"50 K": 12.3, "100 K": 18.5, "200 K": 22.6, "298 K": 23.8, "600 K": 24.6, "1000 K": 24.8}, "isochoric_specific_heat_at_298_K_J_per_g_K": 0.353, "mean_on_site_force_constant_N_per_m": {"Rb": 19, "Hf": 250, "Br": 73, "Cl": 75}, "rms_displacement_along_one_axis_at_298_K_Å": null, "rms_displacement_along_one_axis_at_0_K_Å": null, "rms_displacement_by_axis_at_298_K_Å": null}, "ground_state": {"method": "r²SCAN+rVV10", "program": "dft", "energy_above_hull_meV_per_atom": 3, "magnetic_order": "none"}, "notes_on_the_results": {"notes": ["The zone's boundary is listed only where a wave doubles the cell. The softest mode there has 100% of its kinetic energy on Cl, and moves the atoms mostly perpendicular to c. Cl moves furthest.", "A mode at Γ or on the zone's boundary is too soft, beside the calculation's noise, to be sure of its frequency or that it's real, so the displacements are unsettled and may be far off, and the sums at 50 to 200 K are less sure than the rest."]}, "run_times": {"this_property": ["r²SCAN+rVV10 single point, 13 runs (9 atoms, 4×4×4 k-mesh): 19 to 49 s each on 4 vCPUs (Intel Xeon), summing to 7.2 min.", "r²SCAN+rVV10 single point, 31 runs (18 atoms, 32 k-points): 6 to 25 s each on 16 vCPUs, summing to 8.7 min.", "r²SCAN DFPT permittivity and Born charges with their ground state (9 atoms, 75 k-points, further k-points of its own for the field's response): 16 s on 16 vCPUs (Intel Xeon).", "phonopy, phonon spectrum and thermal properties from given force constants (9 atoms): 3 s on 4 vCPUs (AMD EPYC).", "phonopy, phonon density of states from given force constants (9 atoms): 2 s on 4 vCPUs (AMD EPYC).", "phonopy, phonon dispersion from given force constants (9 atoms): 1 s on 4 vCPUs (AMD EPYC).", "Together these used 2.9 vCPU-hours."]}}